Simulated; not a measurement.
{"formula": "Cu4PtO5", "space_group": "P2/m", "property": "relaxed structure and formation energy", "method": {"name": "r²SCAN", "program": "dft", "known_error": "On oxides and halides in our tests, it missed measured formation enthalpies by 0.07 eV per atom and volumes by 1% on average. Its competing phases and elements may have used any of our builds. Put on one zero, their energies agreed within 0.13 meV per atom in nine of ten, but about one magnetic run in fifty ended in another state."}, "notes": ["A learned potential took the relaxation's first steps, and DFT finished it. No distortion of lower symmetry was looked for, except any that an order of spins or orbitals brings, so the crystal may be unstable against one.", "The values with spin–orbit coupling rest on a further run, with no atom moved and the spins started along c. All the others leave it out.", "The hull is built from a list of measured and predicted phases of these elements, in the same method. Most of those were relaxed by a learned potential and then loosely by DFT, which in a few left the potential's cell as it was.", "In our tests the cohesive energies of 22 transition metals missed by 0.4 eV per atom on average, and a compound carries its elements' errors in proportion.", "The states at the Fermi level are averaged over about 0.1 eV.", "A label such as Cu1 counts that element's sites, in the structure's order.", "The formation energy is relative to fcc Cu, fcc Pt and O₂ molecules.", "The relaxed crystal is itself among the listed phases, one from the Materials Project.", "r²SCAN binds monovalent Cu in oxides too weakly against divalent Cu and the metal, by about 0.1 eV for each Cu atom in our test against measurement. So it makes Cu₂O unstable against CuO and Cu, though the real one is stable.", "Without a U, r²SCAN can turn an insulating oxide or halide with moments into a metal.", "r²SCAN can give a metal moments that are too large, or that the real one lacks, and can choose the wrong order."], "caution": "Some of these results are doubtful; see the notes after them.", "structure": {"cell": {"a": 5.988, "b": 2.889, "c": 13.03, "beta": 96.41}, "sites": [["Cu", "1a", 0, 0, 0], ["Cu", "1e", 0.5, 0.5, 0], ["Cu", "2m", 0.2011, 0, 0.7975], ["Cu", "2m", 0.4006, 0, 0.5975], ["Cu", "2n", 0.0961, 0.5, 0.404], ["Pt", "2n", 0.299, 0.5, 0.2021], ["O", "2n", 0.0056, 0.5, 0.7447], ["O", "2n", 0.2003, 0.5, 0.0481], ["O", "2n", 0.2011, 0.5, 0.5501], ["O", "2n", 0.3958, 0.5, 0.8512], ["O", "2n", 0.3959, 0.5, 0.3558]], "relaxed_in": "r²SCAN", "before_relaxation": {"source": "a calculated one from the Alexandria database", "space_group": "P2/m", "cell": {"a": 6.027, "b": 2.931, "c": 13.23, "beta": 97}, "sites": [["Cu", "1a", 0, 0, 0], ["Cu", "1e", 0.5, 0.5, 0], ["Cu", "2m", 0.2, 0, 0.7979], ["Cu", "2m", 0.3993, 0, 0.599], ["Cu", "2n", 0.0972, 0.5, 0.4041], ["Pt", "2n", 0.2998, 0.5, 0.2019], ["O", "2n", 0.0047, 0.5, 0.7448], ["O", "2n", 0.2001, 0.5, 0.0482], ["O", "2n", 0.2018, 0.5, 0.5508], ["O", "2n", 0.3948, 0.5, 0.8513], ["O", "2n", 0.3976, 0.5, 0.3556]]}}, "values": {"formation_energy_eV_per_atom": -0.719, "energy_above_hull_meV_per_atom": 12, "cohesive_energy_eV_per_atom": 4.27, "band_gap_eV": 0.0, "states_at_fermi_level_per_eV_per_atom": 0.28, "unenhanced_sommerfeld_coefficient_mJ_per_K2_per_mol_of_atoms": 0.67, "density_g_per_cm3": 7.85, "volume_Å3_per_atom": 11.2, "magnetic_order": "antiferromagnetic", "kind_of_order_is_decided_in_this_method": true, "net_moment_μB_per_formula_unit": 0.0, "formation_energy_with_spin_orbit_eV_per_atom": -0.72, "band_gap_with_spin_orbit_eV": 0.0, "states_at_fermi_level_with_spin_orbit_per_eV_per_atom": 0.29, "dimensions_of_bonding": 3, "is_polar": false, "nearest_neighbours_Å": {"Cu–O": 1.93, "Pt–O": 2.02}, "neighbours": {"Cu1 and Cu3": "4 O at 1.94 Å [CuO₄ square, angles 84 to 96°]", "Cu2": "4 O at 1.97 Å and 2 Cu at 2.89 Å [CuO₄ square, angles 83 to 97°]", "Cu4": "4 O (2 at 1.93 and 2 at 1.94 Å) and 4 Cu (2 at 2.89, 1 at 2.92 and 1 at 2.99 Å) [CuO₄ square, angles 84 to 97°]", "Cu5": "4 O (2 at 1.94, 1 at 1.96 and 1 at 1.97 Å) and 3 Cu (1 at 2.87 and 2 at 2.89 Å) [CuO₄ square, angles 83 to 96°]", "Pt": "4 O (2 at 2.02 and 2 at 2.03 Å) and 2 Pt at 2.89 Å [PtO₄ square, angles 80 to 100°]", "O1, O2, O4 and O5": "3 Cu at 1.94 to 1.97 Å and 1 Pt at 2.02 to 2.03 Å", "O3": "4 Cu (2 at 1.93 and 2 at 1.94 Å)"}, "shortest_distances_of_other_pairs_Å": {"Cu–Pt": 3.01}, "lowest_mixture_of_other_formulas": [{"formula": "CuO", "space_group": "C2/c", "share_of_atoms": 0.6, "formation_energy_eV_per_atom": -0.771, "structure_is_from": "the Materials Project"}, {"formula": "CuPtO2", "space_group": "Pmna", "share_of_atoms": 0.4, "formation_energy_eV_per_atom": -0.671, "structure_is_from": "the Materials Project"}], "energy_above_that_mixture_meV_per_atom": 12}, "notes_on_the_results": {"notes": ["Through its 4 O, each Cu shares edges with 0 to 2 Cu and 0 to 2 Pt, and corners with 4 to 8 Cu (Cu–O–Cu 116 to 118°) and 0 to 4 Pt. Through its 4 O, Pt shares edges with 2 Cu, and corners with 8 Cu.", "Learned potentials relaxed some other structures of this formula and put them higher, and DFT didn't calculate them, so one may still be lower.", "In its magnetic order, a distortion strains the crystal by up to 0.6% and shifts atoms by up to 0.04 Å, which is averaged out in the structure that is given.", "It has no gap, as the valence and conduction bands overlap, by at least 0.53 eV.", "With spin–orbit coupling it has no gap, as the valence and conduction bands overlap by at least 0.53 eV. Without it there is none, as they overlap by at least 0.53 eV. The two overlaps come from different k-points, so a change in them needn't all be the coupling's."]}, "run_times": {"relaxation_and_ground_state": ["The learned potential PET-MAD, first guess at the structure, which DFT may not use (20 atoms): 15 s on 4 vCPUs (AMD EPYC).", "r²SCAN single point, 2 runs (20 atoms): 22 s (120 k-points, light settings) and 28 s (40 k-points, spin-polarised) on 4 vCPUs (AMD EPYC).", "r²SCAN single point, 52 runs (spin-polarised): from 11 s (20 atoms, 144 k-points, light settings) to 92 s (40 atoms, 240 k-points) on 16 vCPUs, summing to 22 min.", "r²SCAN relaxation, 3 runs (spin-polarised): from 43 s (20 atoms, 180 k-points, 6 steps) to 79 s (40 atoms, 120 k-points, 5 steps) on 16 vCPUs (AMD EPYC), summing to 3.1 min.", "r²SCAN single point with band energies, 3 runs (40 atoms, 240 k-points, spin-polarised): from 72 s (bands at 15 k-points) to 4.9 min (bands at 244 k-points) on 16 vCPUs (AMD EPYC), summing to 7.9 min.", "r²SCAN single point with density of states (40 atoms, 50 k-points, 400-point k-mesh for the density of states, spin-polarised): 1.9 min on 16 vCPUs (AMD EPYC).", "r²SCAN+SOC single point with density of states (40 atoms, 50 k-points, 400-point k-mesh for the density of states): 8.7 min on 16 vCPUs (AMD EPYC).", "r²SCAN+SOC single point with band energies (40 atoms, 50 k-points, bands at 14 k-points): 2.8 min on 16 vCPUs (AMD EPYC).", "Together these used 12 vCPU-hours."]}}